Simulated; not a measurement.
{"formula": "Zr6PTe2", "space_group": "P-62m", "property": "electric field gradients and quadrupole couplings", "method": {"name": "r²SCAN", "program": "dft", "known_error": "In our tests on 74 crystals, 83 quadrupole couplings of various elements lay typically 10% from the measured ones, and within 25% four times in five, though small ones can be far off."}, "notes": ["The gradients are for atoms at rest. Vzz is the tensor's principal value of largest size. A coupling is the size of eQVzz/h, for the isotope's tabulated quadrupole moment Q (Stone, IAEA, INDC(NDS)-0833, 2021). A site's number counts its element's sites in the structure's order.", "Spin–orbit coupling is left out, which can move the gradients at and beside Te. In our tests it moved some heavy elements' by next to nothing, and Bi's in Bi₂Se₃ by over half."], "caution": "Some of these results are doubtful; see the notes after them.", "values": {"sites": {"Zr1": {"Vzz_1e21_V_per_m2": 5.28, "asymmetry": 0.77, "Vzz_axis": "at right angles to c", "isotope": "91Zr", "quadrupole_coupling_size_MHz": 22.5, "highest_NQR_line_MHz": 6.18}, "Zr2": {"Vzz_1e21_V_per_m2": 2.44, "asymmetry": 0.04, "Vzz_axis": "at right angles to c", "isotope": "91Zr", "quadrupole_coupling_size_MHz": 10.4, "highest_NQR_line_MHz": 3.12}, "P": {"Vzz_1e21_V_per_m2": -2.63, "asymmetry": 0.0}, "Te": {"Vzz_1e21_V_per_m2": -4.47, "asymmetry": 0.0}}}, "structure": {"cell": {"a": 7.654, "c": 3.759}, "sites": [["Zr", "3f", 0.3811, 0, 0], ["Zr", "3g", 0.7558, 0, 0.5], ["P", "1a", 0, 0, 0], ["Te", "2d", "1/3", "2/3", 0.5]], "relaxed_in": "r²SCAN", "starting_structure": "a calculated one from the Alexandria database"}, "ground_state": {"method": "r²SCAN", "program": "dft", "energy_above_hull_meV_per_atom": 59, "magnetic_order": "none"}, "notes_on_the_results": {"notes": ["At P and Te, a coarser mesh of k-points may change the gradient by up to a quarter, or by 0.04 × 10²¹ V/m² where it is small."]}, "run_times": {"this_property": ["r²SCAN single point with electric field gradients (9 atoms, 2,662 k-points): 20 s on 16 vCPUs (AMD EPYC).", "r²SCAN single point with electric field gradients (9 atoms, 1,377 k-points): 39 s on 4 vCPUs (AMD EPYC).", "Together these used 7.9 vCPU-minutes."]}}